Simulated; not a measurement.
{"formula": "WOTe7Cl5", "space_group": "Pcca", "property": "relaxed structure and formation energy", "method": {"name": "r²SCAN+rVV10", "program": "dft", "known_error": "On crystals of molecules or chains in our tests, it missed measured formation enthalpies by 0.07 eV per atom and volumes by 3% on average. Its competing phases and elements may have used any of our builds. Put on one zero, their energies agreed within 0.13 meV per atom in nine of ten, but about one magnetic run in fifty ended in another state."}, "notes": ["The values with spin–orbit coupling rest on a further run, with no atom moved and the spins started along c. All the others leave it out.", "The hull is built from a list of measured and predicted phases of these elements, in the same method. Most of those were relaxed by a learned potential and then loosely by DFT, which in a few left the potential's cell as it was.", "Without a U, a chloride of W may be bound much too strongly: in our one test, r²SCAN+rVV10 made the formation energy of WCl₅ 25% more negative than its measured enthalpy (NIST-JANAF tables).", "In our tests the cohesive energies of 22 transition metals missed by 0.4 eV per atom on average, and a compound carries its elements' errors in proportion.", "A label such as Te1 counts that element's sites, in the structure's order.", "The formation energy is relative to bcc W, O₂ molecules, trigonal Te and Cl₂ molecules.", "Our list of phases has no other structure of this formula, so none was compared.", "r²SCAN+rVV10 can choose the wrong magnetic order, or give one to a crystal that really has none."], "caution": "Some of these results are doubtful; see the notes after them.", "values": {"formation_energy_eV_per_atom": -0.684, "energy_above_hull_meV_per_atom": 8, "cohesive_energy_eV_per_atom": 3.21, "band_gap_eV": 0.61, "gap_is_direct": false, "least_direct_gap_eV": 0.64, "density_g_per_cm3": 5.11, "volume_Å3_per_atom": 29.5, "magnetic_order": "antiferromagnetic", "kind_of_order_is_decided_in_this_method": true, "net_moment_μB_per_formula_unit": 0.0, "formation_energy_with_spin_orbit_eV_per_atom": -0.68, "band_gap_with_spin_orbit_eV": 0.55, "dimensions_of_bonding": 1, "is_polar": false, "nearest_neighbours_Å": {"W–O": 1.74, "W–Cl": 2.35, "Te–Te": 2.76, "Te–Cl": 3.14}, "neighbours": {"W": "2 O at 1.74 and 2.11 Å (180° apart) and 4 Cl (2 at 2.35 and 2 at 2.36 Å) [WO₂Cl₄ octahedron, uneven bonds, angles 83 to 97°]", "O": "2 W at 1.74 and 2.11 Å (180° apart)", "Te1": "4 Te (2 at 2.94 and 2 at 2.99 Å)", "Te2": "3 Te (1 at 2.79, 1 at 2.92 and 1 at 2.94 Å) and 1 Cl at 3.14 Å", "Te3": "3 Te (1 at 2.76, 1 at 2.92 and 1 at 2.99 Å)", "Te4": "2 Te at 2.76 and 2.79 Å (99° apart)", "Cl1": "2 Te at 3.14 Å (100° apart)", "Cl2 and Cl3": "1 W at 2.35 to 2.36 Å"}, "shortest_distances_of_other_pairs_Å": {"W–W": 3.85}, "lowest_mixture_of_other_formulas": [{"formula": "WOCl4", "space_group": "I4", "share_of_atoms": 0.429, "formation_energy_eV_per_atom": -1.439, "structure_is_from": "the Materials Project"}, {"formula": "Te", "share_of_atoms": 0.393}, {"formula": "Te3Cl2", "space_group": "P2_1/c", "share_of_atoms": 0.179, "formation_energy_eV_per_atom": -0.421, "structure_is_from": "the Materials Project"}], "energy_above_that_mixture_meV_per_atom": 8}, "structure": {"cell": {"a": 26.141, "b": 8.204, "c": 7.702}, "sites": [["W", "4d", 0.25, 0, 0.2124], ["O", "4d", 0.25, 0, 0.4863], ["Te", "4b", 0, 0.5, 0], ["Te", "8f", 0.0689, 0.2202, 0.0431], ["Te", "8f", 0.088, 0.2838, 0.4099], ["Te", "8f", 0.1406, 0.4254, 0.889], ["Cl", "4c", 0, 0.9733, 0.25], ["Cl", "8f", 0.1619, 0.0501, 0.7469], ["Cl", "8f", 0.2346, 0.2809, 0.2481]], "relaxed_in": "r²SCAN+rVV10", "before_relaxation": {"source": "a calculated one from the Materials Project", "space_group": "Pcca", "cell": {"a": 26.852, "b": 8.362, "c": 7.781}, "sites": [["W", "4d", 0.25, 0, 0.2229], ["O", "4d", 0.25, 0, 0.4834], ["Te", "4b", 0, 0.5, 0], ["Te", "8f", 0.0688, 0.2266, 0.0429], ["Te", "8f", 0.0844, 0.2814, 0.4122], ["Te", "8f", 0.14, 0.4396, 0.9104], ["Cl", "4c", 0, 0.9849, 0.25], ["Cl", "8f", 0.162, 0.0546, 0.739], ["Cl", "8f", 0.2335, 0.2825, 0.2415]]}}, "notes_on_the_results": {"notes": ["DFT reaches this structure both by itself and after a learned potential has taken the relaxation's first steps. No distortion of lower symmetry was looked for, except any that an order of spins or orbitals brings, so the crystal may be unstable against one.", "Through its 2 O and 4 Cl, W shares corners with 2 W (W–O–W 180°). That count leaves out Te.", "The strongest bonds, judged by their lengths, form chains, and the shortest contact between those is Te–Cl at 3.30 Å.", "The relaxed crystal is itself among the listed phases, one from the Materials Project, and the Materials Project or the COD lists a sample in its space group.", "The band gap is indirect, from a point near k = (0.5, 0.5, 0.33) to the zone-boundary point k = (0.5, 0, 0). The least direct gap lies at the zone-boundary point k = (0.5, 0.5, 0). Here k is in the reciprocal axes of the conventional cell.", "Where a spin is spread over several atoms, as here, the gap in r²SCAN+rVV10 was typically about half of HSE06's in our tests."]}, "run_times": {"relaxation_and_ground_state": ["The learned potential PET-MAD, first guess at the structure, which DFT may not use (56 atoms): 16 s on 4 vCPUs (Intel Xeon).", "r²SCAN+rVV10 single point, 5 runs (spin-polarised): from 35 s (56 atoms, 9 k-points) to 2.9 min (112 atoms, 9 k-points, light settings) on 16 vCPUs, summing to 8.9 min.", "r²SCAN+rVV10 single point, 2 runs (56 atoms, spin-polarised, light settings): 91 s (18 k-points) and 3.4 min (24 k-points) on 4 vCPUs (AMD EPYC).", "r²SCAN+rVV10 single point, 2 runs (112 atoms, 12 k-points, spin-polarised, light settings): 5 s each on one H100 GPU.", "r²SCAN+rVV10 relaxation, 2 runs (56 atoms, spin-polarised): 6 s (32 k-points, 2 steps) and 13 s (24 k-points, 11 steps) on one H100 GPU.", "r²SCAN+rVV10 relaxation (56 atoms, 9 k-points, spin-polarised, 8 steps): 78 s on 16 vCPUs (AMD EPYC).", "r²SCAN+rVV10 single point, 19 runs (light settings): from 16 s (56 atoms, 12 k-points) to 83 s (112 atoms, 12 k-points, spin-polarised) on 16 vCPUs, summing to 13 min.", "r²SCAN+rVV10 relaxation (56 atoms, 32 k-points, spin-polarised, 2 steps): 2.4 min on 16 vCPUs (Intel Xeon).", "r²SCAN+rVV10 single point with band energies, 4 runs (56 atoms, spin-polarised): from 69 s (12 k-points, bands at 13 k-points) to 4.4 min (32 k-points, bands at 43 k-points) on 16 vCPUs (AMD EPYC), summing to 11 min.", "r²SCAN+rVV10+SOC single point with band energies (56 atoms, 12 k-points, bands at 13 k-points): 4.4 min on 16 vCPUs (AMD EPYC).", "Together these used 11 vCPU-hours and 30 s of an H100."]}}